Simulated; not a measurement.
{"material": "P-6m2 NbN(10-11) on P-3m1 TiTe₂(0001)", "family": "joints between two conductors", "design": {"substrate": "TiTe2", "film": "NbN P-6m2", "fit": 1}, "method": "One abrupt interface between two stoichiometric slabs in vacuum, at 0 K, with the film strained to the substrate. Indices are on the axes of each space group's standard setting. Each crystal was relaxed beforehand in r²SCAN+rVV10 in VASP. The learned potential PET-MAD ranked its faces and endings, and with D3 chose the arrangement, and but for magnetic metals and some other magnets set the film's thinning and inner displacements and each slab's far face, which DFT holds as they are. r²SCAN+rVV10 in our DFT code (PAW, 480 eV, dipole correction) relaxed up to 6 Å on each side of the interface, and the same atoms of each slab alone, for up to three pairs of endings. The values are those of the pair with the highest work of separation less the cost of its two cuts, which is the potential's less what the bare slabs gain in DFT.", "check_against_measurements": {"summary": "The works were compared with published values for 30 pairs. The 6 pairs of solid elements, whose values rest on estimated surface energies, were 0.27 J/m² off (root mean square), but the 24 of a metal on a carbide, nitride or boride, mostly measured as liquid drops and then raised by 28% (the median by which the solid metals' calculated surface energies exceed their liquids' measured surface tensions), were 1.3 J/m² too high on average, and their differences hardly beat predicting none (1.15 against 1.26 J/m²). The work functions of 41 faces, nearly all of elements, were 0.31 eV off, and 0.11 eV too low on average. Works between other compounds, and the distance, are unchecked. About a fifth of the library was added after this comparison: most of its magnets, ordered alloys and semimetals, every crystal of over 24 atoms, and those with Pr, Nd or a noble gas.", "properties": {"work of separation": {"bar": "missed, with an error in a change of 1.18 J/m², against a bar of 0.45 and 1.44 for predicting no change", "least_change_taken_as_resolved": "1.45 J/m²"}, "contact potential": {"bar": "missed, with an error in a change of 0.41 eV, against a bar of 0.30 and 0.82 for predicting no change", "least_change_taken_as_resolved": "0.45 eV"}}}, "warnings": ["Nothing tests how far the two crystals would react in time, or whether this interface could be grown. Other faces, endings or oxygen contents can give very different values."], "substrate": {"formula": "TiTe2", "space_group": "P-3m1", "lattice_lengths_A": [3.782, 3.782, 6.66], "face": "(0001)", "cells_in_the_ending": 1, "outer_planes_before_relaxing": "Te, Ti at 1.7 Å", "on_the_relaxed_bare_face": "each element's outermost atom lies at a depth of 0.0 Å for Te and 1.7 Å for Ti", "bare_work_function_eV": 5.02}, "film": {"formula": "NbN", "space_group": "P-6m2", "lattice_lengths_A": [2.948, 2.948, 2.873], "face": "(10-11)", "cells_in_the_ending": 1, "outer_planes_before_relaxing": "Nb, N at 0.3 Å, Nb at 1.9 Å, N at 2.2 Å", "on_the_relaxed_bare_face": "each element's outermost atom lies at a depth of 0.0 Å for Nb and 0.4 Å for N", "note": "The lattice lengths are the unstrained crystal's, and the bare levels the strained film's.", "bare_work_function_eV": 3.81}, "fit": "9 cells of NbN(10-11) on 8 of TiTe₂(0001), with [10-1-2] along [11-20], in 99.1 Å² and 174 atoms; the film is strained by −1.2% and −1.6% in the plane and +0.8% along its normal", "values": {"work_of_separation_J_per_m2": 1.79, "shortest_distance_across_A": 2.83, "contact_potential_eV": -1.21}, "standard_errors": {}, "definitions": {"work_of_separation_J_per_m2": "The energy to part the interface into two relaxed slabs, with the film still strained.", "shortest_distance_across_A": "The shortest distance between an atom of the substrate and one of the film.", "contact_potential_eV": "The film's work function less the substrate's, on the bare faces that join."}, "search": ["the learned potential PET-MAD, with D3's dispersion, relaxed 32 placings, and has a work of separation of 1.90 J/m² for this one", "TiTe₂ ends, before relaxing and in one cell of its face, in Te, Ti at 1.7 Å", "NbN ends, before relaxing and in one cell of its face, in Nb, N at 0.3 Å, Nb at 1.9 Å, N at 2.2 Å"], "other_endings": [], "bonding": "shortest distance across 2.83 Å (Nb–Te, the film's atom first); contacts within 1.17 times their covalent radii and 0.7 Å of both atoms' shortest: Nb–Te 12.1 per nm² at 2.83–3.43 Å", "structure": {"cell_A": [[-7.565, 0.0, 0.0], [3.782, -13.102, 0.0], [0.0, 0.0, 38.4]], "symbols": "Te Ti Te Te Ti Te Te Ti Te Te Ti Te Te Ti Te Te Ti Te Te Ti Te Te Ti Te Te Ti Te Te Ti Te Te Ti Te Te Ti Te Te Ti Te Te Ti Te Te Ti Te Te Ti Te N Nb N Nb N Nb N Nb N Nb N Nb N Nb N Nb N Nb N Nb N Nb N Nb N Nb N Nb N Nb N Nb N Nb N Nb N Nb N Nb N Nb N Nb N Nb N Nb N Nb N Nb N Nb N Nb N Nb N Nb N Nb N Nb N Nb N Nb N Nb N Nb N Nb N Nb N Nb N Nb N Nb N Nb N Nb N Nb N Nb N Nb N Nb N Nb N Nb N Nb N Nb N Nb N Nb N Nb N Nb N Nb N Nb N Nb N Nb N Nb N Nb N Nb N Nb", "substrate_atoms": 48, "positions_from_the_learned_potential_A": [[-0.01, -8.74, 7.02], [-1.9, -9.84, 8.74], [-1.9, -7.64, 10.44], [-0.01, -8.75, 13.61], [-1.91, -9.85, 15.3], [-1.83, -7.64, 16.95], [-1.9, -5.46, 7.02], [-3.79, -6.56, 8.74], [-3.79, -4.37, 10.44], [-1.89, -5.47, 13.57], [-3.76, -6.54, 15.29], [-3.84, -4.39, 17.15], [-3.79, -2.19, 7.02], [-5.68, -3.29, 8.74], [-5.68, -1.09, 10.44], [-3.82, -2.19, 13.6], [-5.67, -3.3, 15.34], [-5.61, -1.06, 17.0], [-3.79, -8.74, 7.02], [1.88, -9.84, 8.74], [1.88, -7.64, 10.44], [-3.8, -8.73, 13.64], [1.88, -9.81, 15.31], [1.95, -7.58, 17.05], [-5.68, -5.46, 7.02], [-0.01, -6.56, 8.74], [-0.01, -4.37, 10.44], [-5.65, -5.44, 13.61], [0.01, -6.54, 15.23], [-0.09, -4.35, 16.97], [-0.01, -2.19, 7.02], [-1.9, -3.29, 8.74], [-1.9, -1.09, 10.44], [0.02, -2.16, 13.63], [-1.91, -3.29, 15.21], [-1.83, -1.12, 16.97], [1.88, -12.02, 7.02], [-3.79, -0.01, 8.74], [-0.01, -10.92, 10.44], [1.91, -11.98, 13.62], [-3.75, -0.02, 15.27], [-0.05, -10.96, 17.01], [-1.9, -12.02, 7.02], [-0.01, -0.01, 8.74], [-3.79, -10.92, 10.44], [-1.88, -12.01, 13.6], [-3.77, -13.06, 15.28], [-3.87, -10.83, 17.15], [-0.12, -6.1, 31.38], [1.37, -7.56, 31.14], [-5.66, -6.1, 29.54], [-0.25, -6.1, 29.24], [0.24, -7.56, 27.62], [-5.71, -6.1, 27.3], [-5.21, -7.56, 25.71], [0.19, -7.56, 25.38], [0.69, -6.1, 23.79], [-5.26, -7.56, 23.47], [-1.0, -7.56, 21.87], [0.63, -6.1, 21.53], [1.08, -7.56, 20.04], [-4.83, -9.02, 19.59], [-3.9, -4.65, 31.38], [-2.41, -6.1, 31.14], [-1.88, -4.65, 29.54], [-4.04, -4.65, 29.24], [-3.54, -6.1, 27.62], [-1.93, -4.65, 27.3], [-1.43, -6.1, 25.71], [-3.6, -6.1, 25.38], [-3.1, -4.64, 23.78], [-1.48, -6.1, 23.47], [-4.77, -6.1, 21.83], [-3.15, -4.64, 21.5], [-2.69, -6.1, 19.99], [-1.02, -7.55, 19.64], [-0.12, -3.19, 31.38], [-6.19, -4.65, 31.14], [-5.66, -3.19, 29.54], [-0.25, -3.19, 29.24], [0.24, -4.65, 27.62], [-5.71, -3.19, 27.3], [-5.21, -4.64, 25.71], [0.19, -4.64, 25.38], [0.68, -3.19, 23.79], [-5.26, -4.65, 23.46], [-0.99, -4.65, 21.86], [0.63, -3.19, 21.52], [1.11, -4.65, 20.0], [-4.81, -6.11, 19.58], [-3.9, -1.73, 31.38], [-2.41, -3.19, 31.14], [-1.88, -1.74, 29.54], [-4.04, -1.74, 29.24], [-3.54, -3.19, 27.62], [-1.93, -1.73, 27.3], [-1.43, -3.19, 25.71], [-3.6, -3.19, 25.38], [-3.1, -1.73, 23.79], [-1.48, -3.19, 23.47], [-4.77, -3.19, 21.84], [-3.16, -1.73, 21.52], [-2.67, -3.17, 20.0], [-1.0, -4.64, 19.62], [-0.12, -0.28, 31.38], [-6.19, -1.74, 31.14], [-5.66, -0.28, 29.54], [-0.25, -0.28, 29.24], [0.24, -1.73, 27.62], [-5.71, -0.28, 27.3], [-5.21, -1.73, 25.71], [0.19, -1.73, 25.38], [-6.88, -0.28, 23.79], [-5.26, -1.73, 23.47], [-1.0, -1.73, 21.86], [-6.94, -0.28, 21.53], [-6.49, -1.74, 20.02], [-4.82, -3.17, 19.61], [-0.12, -11.93, 31.38], [-2.41, -0.28, 31.14], [1.91, -11.93, 29.54], [-0.25, -11.93, 29.24], [-3.54, -0.28, 27.62], [1.85, -11.93, 27.3], [-1.43, -0.28, 25.71], [-3.6, -0.28, 25.38], [0.68, -11.92, 23.79], [-1.48, -0.28, 23.47], [-4.78, -0.28, 21.86], [0.63, -11.92, 21.53], [-2.7, -0.26, 20.01], [-1.04, -1.72, 19.64], [-3.9, -10.47, 31.38], [-2.41, -11.93, 31.14], [-1.88, -10.47, 29.54], [-4.04, -10.47, 29.24], [-3.54, -11.92, 27.62], [-1.93, -10.47, 27.3], [-1.43, -11.92, 25.71], [-3.6, -11.92, 25.38], [-3.1, -10.47, 23.78], [-1.48, -11.92, 23.47], [2.79, -11.92, 21.85], [-3.15, -10.47, 21.5], [-2.67, -11.94, 20.01], [-4.82, -0.28, 19.64], [-0.12, -9.01, 31.38], [1.37, -10.47, 31.14], [1.91, -9.02, 29.54], [-0.25, -9.01, 29.24], [0.24, -10.47, 27.62], [1.85, -9.01, 27.3], [2.35, -10.47, 25.71], [0.19, -10.47, 25.38], [0.69, -9.01, 23.79], [2.3, -10.47, 23.47], [-0.99, -10.47, 21.86], [0.63, -9.02, 21.53], [1.11, -10.47, 20.01], [2.76, -11.95, 19.64], [-3.9, -7.56, 31.38], [-2.41, -9.02, 31.14], [-1.88, -7.56, 29.54], [-4.04, -7.56, 29.24], [-3.54, -9.01, 27.62], [-1.93, -7.56, 27.3], [-1.43, -9.01, 25.71], [-3.6, -9.01, 25.38], [-3.1, -7.55, 23.78], [-1.48, -9.01, 23.47], [-4.77, -9.01, 21.84], [-3.16, -7.56, 21.5], [-2.69, -9.01, 19.99], [-1.01, -10.45, 19.62]], "relaxed_positions_A": [[-0.01, -8.74, 7.02], [-1.9, -9.84, 8.74], [-1.9, -7.64, 10.44], [0.0, -8.77, 13.59], [-1.87, -9.86, 15.27], [-1.82, -7.65, 16.92], [-1.9, -5.46, 7.02], [-3.79, -6.56, 8.74], [-3.79, -4.37, 10.44], [-1.9, -5.47, 13.58], [-3.78, -6.52, 15.28], [-3.84, -4.39, 17.15], [-3.79, -2.19, 7.02], [-5.68, -3.29, 8.74], [-5.68, -1.09, 10.44], [-3.8, -2.2, 13.61], [-5.67, -3.29, 15.31], [-5.6, -1.08, 17.0], [-3.79, -8.74, 7.02], [1.88, -9.84, 8.74], [1.88, -7.64, 10.44], [-3.78, -8.73, 13.64], [1.89, -9.79, 15.31], [1.94, -7.58, 17.06], [-5.68, -5.46, 7.02], [-0.01, -6.56, 8.74], [-0.01, -4.37, 10.44], [-5.65, -5.44, 13.61], [0.02, -6.58, 15.2], [-0.07, -4.38, 16.96], [-0.01, -2.19, 7.02], [-1.9, -3.29, 8.74], [-1.9, -1.09, 10.44], [0.01, -2.17, 13.64], [-1.88, -3.28, 15.22], [-1.83, -1.11, 16.96], [1.88, -12.02, 7.02], [-3.79, -0.01, 8.74], [-0.01, -10.92, 10.44], [1.9, -11.98, 13.64], [-3.79, -0.02, 15.25], [-0.04, -10.96, 17.01], [-1.9, -12.02, 7.02], [-0.01, -0.01, 8.74], [-3.79, -10.92, 10.44], [-1.89, -12.01, 13.59], [-3.76, -13.03, 15.29], [-3.85, -10.82, 17.14], [-0.13, -6.09, 31.42], [1.37, -7.55, 31.17], [-5.66, -6.1, 29.58], [-0.26, -6.1, 29.28], [0.24, -7.55, 27.65], [-5.72, -6.09, 27.34], [-5.21, -7.55, 25.74], [0.18, -7.55, 25.42], [0.68, -6.09, 23.81], [-5.27, -7.55, 23.49], [-1.01, -7.55, 21.89], [0.62, -6.09, 21.57], [1.07, -7.54, 20.07], [-4.87, -8.99, 19.61], [-3.91, -4.64, 31.42], [-2.42, -6.1, 31.17], [-1.88, -4.64, 29.58], [-4.04, -4.64, 29.28], [-3.54, -6.09, 27.65], [-1.93, -4.64, 27.34], [-1.43, -6.09, 25.74], [-3.6, -6.09, 25.42], [-3.1, -4.64, 23.81], [-1.49, -6.09, 23.5], [-4.78, -6.09, 21.86], [-3.16, -4.64, 21.54], [-2.71, -6.1, 20.03], [-1.05, -7.54, 19.64], [-0.13, -3.18, 31.42], [-6.2, -4.64, 31.17], [-5.66, -3.18, 29.58], [-0.26, -3.18, 29.28], [0.24, -4.64, 27.65], [-5.72, -3.18, 27.34], [-5.21, -4.64, 25.74], [0.18, -4.64, 25.42], [0.68, -3.18, 23.81], [-5.26, -4.64, 23.49], [-1.01, -4.64, 21.89], [0.62, -3.18, 21.57], [1.09, -4.64, 20.05], [-4.85, -6.12, 19.6], [-3.91, -1.73, 31.42], [-2.42, -3.18, 31.17], [-1.88, -1.73, 29.58], [-4.04, -1.73, 29.28], [-3.54, -3.18, 27.65], [-1.93, -1.73, 27.34], [-1.43, -3.18, 25.74], [-3.6, -3.18, 25.42], [-3.1, -1.73, 23.81], [-1.49, -3.18, 23.5], [-4.78, -3.18, 21.86], [-3.17, -1.73, 21.57], [-2.69, -3.16, 20.05], [-1.0, -4.65, 19.64], [-0.13, -0.27, 31.42], [-6.2, -1.73, 31.17], [-5.66, -0.27, 29.58], [-0.26, -0.27, 29.28], [0.24, -1.73, 27.65], [-5.72, -0.27, 27.34], [-5.21, -1.73, 25.74], [0.18, -1.73, 25.42], [-6.89, -0.27, 23.81], [-5.27, -1.72, 23.5], [-1.01, -1.73, 21.9], [-6.95, -0.27, 21.57], [-6.49, -1.73, 20.06], [-4.84, -3.13, 19.63], [-0.13, -11.92, 31.42], [-2.42, -0.27, 31.17], [1.9, -11.92, 29.58], [-0.26, -11.92, 29.28], [-3.54, -0.27, 27.65], [1.85, -11.92, 27.34], [-1.43, -0.27, 25.74], [-3.6, -0.27, 25.42], [0.68, -11.91, 23.81], [-1.49, -0.27, 23.5], [-4.79, -0.27, 21.89], [0.62, -11.91, 21.56], [-2.71, -0.27, 20.06], [-1.07, -1.71, 19.65], [-3.91, -10.46, 31.42], [-2.42, -11.92, 31.17], [-1.88, -10.46, 29.58], [-4.04, -10.46, 29.28], [-3.54, -11.92, 27.65], [-1.93, -10.46, 27.34], [-1.43, -11.92, 25.74], [-3.6, -11.92, 25.42], [-3.1, -10.46, 23.8], [-1.49, -11.91, 23.5], [2.78, -11.92, 21.87], [-3.16, -10.46, 21.54], [-2.69, -11.94, 20.05], [-4.84, -0.28, 19.64], [-0.13, -9.01, 31.42], [1.37, -10.46, 31.17], [1.9, -9.01, 29.58], [-0.26, -9.01, 29.28], [0.24, -10.46, 27.65], [1.85, -9.01, 27.34], [2.35, -10.46, 25.74], [0.18, -10.46, 25.42], [0.68, -9.0, 23.81], [2.3, -10.46, 23.49], [-1.0, -10.46, 21.87], [0.63, -9.0, 21.57], [1.1, -10.45, 20.05], [2.75, -11.98, 19.64], [-3.91, -7.55, 31.42], [-2.42, -9.01, 31.17], [-1.88, -7.55, 29.58], [-4.04, -7.55, 29.28], [-3.54, -9.01, 27.65], [-1.93, -7.55, 27.34], [-1.43, -9.0, 25.74], [-3.6, -9.01, 25.42], [-3.11, -7.55, 23.81], [-1.49, -9.0, 23.5], [-4.78, -9.01, 21.86], [-3.17, -7.55, 21.55], [-2.7, -9.0, 20.03], [-1.02, -10.41, 19.64]], "largest_force_eV_per_A": 0.071}, "run_times": ["structure search with the learned potential PET-MAD and D3 (174 atoms): 213 s on 16 vCPUs (AMD EPYC).", "r²SCAN+rVV10 relaxation of a slab in our DFT code, 3 runs (48 to 174 atoms): 40 to 346 s each on 16 vCPUs (Intel Xeon).", "r²SCAN+rVV10 single point of a slab in our DFT code (174 atoms): 702 s on 60 vCPUs (Intel Xeon).", "r²SCAN+rVV10 single point of a slab in our DFT code, 2 runs (48 to 126 atoms): 135 to 144 s each on 16 vCPUs (Intel Xeon)."]}